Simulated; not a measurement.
{"molecule": "LaH2(OH)", "what": "How dihydrido(hydroxo)lanthanum ionises, takes up an electron and breaks into ions, in the gas", "formula": "H3LaO", "ligands": {"OH": "hydroxo"}, "about": "Each species is calculated as one molecule in vacuum, in its lowest form found. Molecules are chosen to fill series, and some have never been made.", "series": ["The ions of MH2(OH), in the gas", "The ions of La(OH)X2, in the gas", "The ions of LaH2X, in the gas", "The ions of LaH₃₋ₙ(OH)ₙ, in the gas", "Ions by the loss of H from MH2(OH), in the gas", "Ions by the loss of X from La(OH)X2, in the gas", "Ions by the loss of H from LaH2X, in the gas", "Ions by the loss of OH from MH2(OH), in the gas", "Ions by the loss of OH from La(OH)X2, in the gas", "Ions by the loss of X from LaH2X, in the gas"], "method": {"program": "PySCF 2.15.1, with density fitting. Our own code converges most of its orbitals, by direct minimisation, moves the atoms, and does some of its sums in a faster order.", "structures": "Relaxed in ωB97X-D3(BJ) and def2-TZVP (def2-SVP on C and H past 12 atoms), with core potentials beyond Kr, and with diffuse s and p functions for an anion. Differences of its forces gave the harmonic vibrations. Hirshfeld's charges and spins rest on spherical, spin-restricted Hartree–Fock atoms in their ground configurations, with fractional fillings.", "search": "A neutral's shapes, conformers and spins were searched with the learned potential OrbMol-v2, and then with DFT. Each ion was relaxed in its likely spins, first in def2-SVP, from the neutral's structure, from forms that the potential proposed and, with up to 8 atoms, from stretched and bent ones. It's the lowest form that any start reached, even if its bonds changed. Other isomers weren't searched for, and may lie lower.", "energies": "Differences of single points on those structures, with all electrons and scalar relativity (X2C), in x2c-TZVPPall with diffuse s, p and d functions (on H, x2c-TZVPall with a diffuse s). Each electronic state is the lowest found in ωB97X-D3(BJ), and the other methods start from it. Open shells are unrestricted, and so is a singlet where that was found to lower it. The main method is ωB97M-V, whose VV10 term is added after convergence, and B2GP-PLYP is a double hybrid. Each species has the spin that is lowest in ωB97M-V, unless all three other functionals put another lower. PBE0, and r²SCAN more so, tend to spread a hole or an extra electron too widely, which makes such ions too stable. An anion counts only if it holds its electron, in ωB97M-V and at its own structure, since the energy of one that doesn't depends on the basis.", "CCSD(T)": "On BHandHLYP's determinant of the same state, in x2c-QZVPPall with diffuse s to f functions (on H, x2c-TZVPPall with diffuse s and p). The empty orbitals are cut to the natural ones with fillings over about 10⁻⁴, and MP2 adds the rest. The valence is correlated, with the outer core of groups 1 to 12 and the filled d shell of groups 13 and 14. It isn't extrapolated to a complete basis.", "shared_terms": "Every method's value includes the same spin–orbit shift, from two-component X2C with Boettger's screening, in a split-valence basis, with 30% exact and 70% non-collinear Slater exchange, whose spin part is scaled where a transition metal's spin would otherwise change. In tests that scaling itself lowered a state by up to 0.14 eV (2% of an ionisation energy), and which states had it isn't recorded. The shift can also miss much of a degenerate level's lowering, which matters most in small radicals of heavy metals. Adiabatic values and thresholds are for 0 K, with the same unscaled zero-point energies. Vertical ones have none. An affinity is positive where the anion lies below the neutral.", "neutrals_whose_search_was_refined_in_PBE0-D3(BJ)_in_dft": ["LaH2(OH)", "LaH2", "OH"]}, "checks_against_measurements": ["On 24 measured vertical ionisation energies of transition metals' compounds (d⁰ and d¹⁰ halides and oxides, metallocenes and two carbonyls), ωB97M-V is off by a mean of 0.22 eV (2.3%), which passes the limit of 5% that was set beforehand, as do its trends. It had no case like this one, so this counts as unchecked.", "On 23 measured adiabatic ionisation energies of transition metals' compounds (small oxides, carbonyls, Cp compounds and three monofluorides), ωB97M-V is off by a mean of 0.22 eV (2.9%), which passes the limit of 5% that was set beforehand, as do its trends. It had no case like this one, so this counts as unchecked.", "On 36 measured adiabatic electron affinities of transition metals' compounds (mostly oxides and carbonyls, with only two halides), ωB97M-V is off by a mean of 0.20 eV (9.8%), which passes the limit of 12% that was set beforehand, as do its trends. It had no case like this one, so this counts as unchecked.", "On 14 measured vertical detachment energies (two thirds of them of metal halides' closed-shell anions), ωB97M-V is off by a mean of 0.13 eV (2.7%), but that is too few to judge. It gave no value for 1 more. Its mean signed error is -2.0%, and its largest is 0.22 eV. Its differences between related molecules are 17% off, and 5 of the 5 that are clearly not zero have the right sign. The other methods' mean errors are PBE0-D3(BJ) 11.1% on 14, r²SCAN-D4 15.0% on 14, B2GP-PLYP-D3(BJ) 5.4% on 14, CCSD(T) 1.2% on 14.", "On 16 measured thresholds of dissociative ionisation (of halomethanes, three hydrides and three carbonyls), ωB97M-V is off by a mean of 0.25 eV (2.1%), which passes the limit of 3% that was set beforehand, as do its trends. It had no case like this one, so this counts as unchecked.", "Vertical affinities and the other thresholds have no check of their own."], "check_of_the_search": "120 of these molecules, of up to 25 atoms, were drawn at random and calculated again from other starts, with twice the search. Of 63 main-group ones, 59 kept their ionisation energies and adiabatic affinity within 0.05 eV (about 0.5% of an ionisation energy), and in 1 a value changed by over 0.2 eV or only one search found the ion. Of 57 with a transition metal, 54 kept their ionisation energies and adiabatic affinity within 0.05 eV (about 0.5% of an ionisation energy), and in none a value changed by over 0.2 eV or only one search found the ion.", "check_in_a_second_code": "Psi4 1.11 repeated ωB97M-V's single points for 56 small molecules drawn at random, from its own first guess and with no search for the electronic state. Of 99 adiabatic ionisation energies and affinities, 88 agree within 0.02 eV (about 0.2% of an ionisation energy, or 1% of an affinity), and 9 differ by over 0.1 eV. In 8 of those Psi4's total energies are the higher, as they would be if it stopped in a higher state. The median difference is 0.3 meV. ", "ionisation": {"vertical_ionisation_energy": {"eV": {"ωB97M-V": 8.67, "PBE0-D3(BJ)": 8.36, "r²SCAN-D4": 8.16, "B2GP-PLYP-D3(BJ)": 8.48, "CCSD(T)": 8.59}, "agreement": "They agree on its sign, and span 0.51 eV (6% of ωB97M-V's).", "of_which_eV": {"spin–orbit": 0.0}}, "adiabatic_ionisation_energy": {"the_ion_is": "rearranged", "eV": {"ωB97M-V": 6.24, "PBE0-D3(BJ)": 6.11, "r²SCAN-D4": 6.04, "B2GP-PLYP-D3(BJ)": 6.09, "CCSD(T)": 6.18}, "agreement": "They agree on its sign, and span 0.20 eV (3% of ωB97M-V's).", "of_which_eV": {"zero-point": 0.18, "spin–orbit": -0.02}}, "the_ion's_relaxation_from_the_neutral's_structure_in_ωB97M-V_eV": -2.58, "the_orbital_that_is_emptied_in_ωB97M-V": {"percent_on": {"H 1s": 69, "La 5d": 21, "beyond the free atoms' filled and partly filled shells": 5}, "rms_radius_Å": 2.0, "without_that_electron_it_is_a": "doublet"}, "notes": ["LaH2(OH)⁺ has 1 new H–H contact at a bonding distance (0.77 Å).", "A spectrum is unlikely to show the adiabatic value, since that form is so unlike the neutral, and a barrier may lie between them.", "In the search's def2-SVP, the lowest form with the neutral's bonds is a doublet 2.0 eV higher, which may not be a minimum."]}, "attachment": {"vertical_electron_affinity": {"eV": {"ωB97M-V": 0.46, "PBE0-D3(BJ)": 0.63, "r²SCAN-D4": 0.64, "B2GP-PLYP-D3(BJ)": 0.56, "CCSD(T)": 0.6}, "agreement": "They agree on its sign, and span 0.18 eV (39% of ωB97M-V's).", "of_which_eV": {"spin–orbit": 0.0}}, "adiabatic_electron_affinity": {"eV": {"ωB97M-V": 0.53, "PBE0-D3(BJ)": 0.68, "r²SCAN-D4": 0.7, "B2GP-PLYP-D3(BJ)": 0.65, "CCSD(T)": 0.69}, "agreement": "They agree on its sign, and span 0.17 eV (32% of ωB97M-V's).", "of_which_eV": {"zero-point": 0.04, "spin–orbit": 0.01}}, "anion's_vertical_detachment_energy": {"eV": {"ωB97M-V": 0.63, "PBE0-D3(BJ)": 0.78, "r²SCAN-D4": 0.78, "B2GP-PLYP-D3(BJ)": 0.73, "CCSD(T)": 0.77}, "agreement": "They agree on its sign, and span 0.15 eV (24% of ωB97M-V's).", "of_which_eV": {"spin–orbit": 0.0}}, "the_ion's_relaxation_from_the_neutral's_structure_in_ωB97M-V_eV": -0.03, "the_extra_electron's_orbital_in_the_relaxed_anion_in_ωB97M-V": {"percent_on": {"La 6s": 35, "La 5d": 27, "beyond the free atoms' filled and partly filled shells": 35}, "rms_radius_Å": 3.0, "without_that_electron_it_is_a": "singlet"}}, "breaking": {"a_threshold_is": "The least energy that an electron has to bring, for two parts at rest in their lowest forms. An ion can appear later than that, since no barrier or rate of breaking is calculated, and attachment happens only at the molecule's resonances, which aren't calculated either. A negative threshold means that the step gives out energy. To break a bond into neutrals or an ion pair, an electron usually has to excite the molecule first, which can take several eV more than the energy given. Only the breaks that are listed were calculated, and another, such as one within a ligand or the loss of H2 or HX, may need less.", "breaks": [{"parts": [{"species": "LaH(OH)", "name": "hydrido(hydroxo)lanthanum", "spins": {"LaH(OH)": "doublet", "LaH(OH)⁺": "singlet", "LaH(OH)⁻": "singlet"}, "in_ωB97M-V_eV": {"adiabatic ionisation energy": 5.17, "adiabatic electron affinity": 0.65}}, {"species": "H", "name": "hydrogen atom", "spins": {"H": "doublet", "H⁺": "singlet", "H⁻": "singlet"}, "in_ωB97M-V_eV": {"adiabatic ionisation energy": 13.45, "adiabatic electron affinity": 0.76}}], "thresholds": [{"bond dissociation energy at 0 K": "LaH2(OH) → LaH(OH) + H", "eV": {"ωB97M-V": 2.96, "PBE0-D3(BJ)": 2.72, "r²SCAN-D4": 2.75, "B2GP-PLYP-D3(BJ)": 2.74, "CCSD(T)": 2.85}, "agreement": "They agree on its sign, and span 0.24 eV (8% of ωB97M-V's).", "of_which_eV": {"zero-point": -0.13, "spin–orbit": -0.01}}, {"dissociative ionisation": "e⁻ + LaH2(OH) → LaH(OH)⁺ + H + 2 e⁻", "eV": {"ωB97M-V": 8.13, "PBE0-D3(BJ)": 8.01, "r²SCAN-D4": 8.04, "B2GP-PLYP-D3(BJ)": 8.02, "CCSD(T)": 8.09}, "agreement": "They agree on its sign, and span 0.12 eV (1% of ωB97M-V's).", "of_which_eV": {"zero-point": -0.1, "spin–orbit": -0.02}, "dissociation_energy_of_LaH2(OH)⁺_into_these_in_ωB97M-V_eV": 1.89}, {"dissociative ionisation": "e⁻ + LaH2(OH) → LaH(OH) + H⁺ + 2 e⁻", "eV": {"ωB97M-V": 16.41, "PBE0-D3(BJ)": 16.36, "r²SCAN-D4": 16.35, "B2GP-PLYP-D3(BJ)": 16.32, "CCSD(T)": 16.45}, "agreement": "They agree on its sign, and span 0.13 eV (1% of ωB97M-V's).", "of_which_eV": {"zero-point": -0.13, "spin–orbit": -0.01}, "dissociation_energy_of_LaH2(OH)⁺_into_these_in_ωB97M-V_eV": 10.17}, {"dissociative attachment": "e⁻ + LaH2(OH) → LaH(OH)⁻ + H", "eV": {"ωB97M-V": 2.31, "PBE0-D3(BJ)": 2.14, "r²SCAN-D4": 2.27, "B2GP-PLYP-D3(BJ)": 2.08, "CCSD(T)": 1.98}, "agreement": "They agree on its sign, and span 0.33 eV (14% of ωB97M-V's).", "of_which_eV": {"zero-point": -0.15, "spin–orbit": -0.02}, "dissociation_energy_of_LaH2(OH)⁻_into_these_in_ωB97M-V_eV": 2.84}, {"dissociative attachment": "e⁻ + LaH2(OH) → LaH(OH) + H⁻", "eV": {"ωB97M-V": 2.2, "PBE0-D3(BJ)": 2.14, "r²SCAN-D4": 2.07, "B2GP-PLYP-D3(BJ)": 2.23, "CCSD(T)": 2.13}, "agreement": "They agree on its sign, and span 0.16 eV (7% of ωB97M-V's).", "of_which_eV": {"zero-point": -0.13, "spin–orbit": -0.01}, "dissociation_energy_of_LaH2(OH)⁻_into_these_in_ωB97M-V_eV": 2.73}, {"ion pair": "e⁻ + LaH2(OH) → LaH(OH)⁺ + H⁻ + e⁻", "eV": {"ωB97M-V": 7.37, "PBE0-D3(BJ)": 7.43, "r²SCAN-D4": 7.36, "B2GP-PLYP-D3(BJ)": 7.51, "CCSD(T)": 7.37}, "agreement": "They agree on its sign, and span 0.15 eV (2% of ωB97M-V's).", "of_which_eV": {"zero-point": -0.1, "spin–orbit": -0.02}}]}, {"parts": [{"species": "LaH2", "name": "lanthanum dihydride", "spins": {"LaH2": "doublet"}, "notes": ["Its ions weren't calculated here."]}, {"species": "OH", "name": "hydroxyl radical", "spins": {"OH": "doublet", "OH⁺": "triplet", "OH⁻": "singlet"}, "in_ωB97M-V_eV": {"adiabatic ionisation energy": 12.98, "adiabatic electron affinity": 1.7}}], "thresholds": [{"bond dissociation energy at 0 K": "LaH2(OH) → LaH2 + OH", "eV": {"ωB97M-V": 5.52, "PBE0-D3(BJ)": 5.26, "r²SCAN-D4": 5.26, "B2GP-PLYP-D3(BJ)": 5.41, "CCSD(T)": 5.48}, "agreement": "They agree on its sign, and span 0.26 eV (5% of ωB97M-V's).", "of_which_eV": {"zero-point": -0.12, "spin–orbit": 0.0}}, {"dissociative ionisation": "e⁻ + LaH2(OH) → LaH2 + OH⁺ + 2 e⁻", "eV": {"ωB97M-V": 18.5, "PBE0-D3(BJ)": 18.21, "r²SCAN-D4": 18.26, "B2GP-PLYP-D3(BJ)": 18.34, "CCSD(T)": 18.4}, "agreement": "They agree on its sign, and span 0.29 eV (2% of ωB97M-V's).", "of_which_eV": {"zero-point": -0.16, "spin–orbit": 0.0}, "dissociation_energy_of_LaH2(OH)⁺_into_these_in_ωB97M-V_eV": 12.26}, {"dissociative attachment": "e⁻ + LaH2(OH) → LaH2 + OH⁻", "eV": {"ωB97M-V": 3.82, "PBE0-D3(BJ)": 3.68, "r²SCAN-D4": 3.65, "B2GP-PLYP-D3(BJ)": 3.68, "CCSD(T)": 3.7}, "agreement": "They agree on its sign, and span 0.17 eV (4% of ωB97M-V's).", "of_which_eV": {"zero-point": -0.12, "spin–orbit": 0.0}, "dissociation_energy_of_LaH2(OH)⁻_into_these_in_ωB97M-V_eV": 4.35}]}], "notes": ["Some or all of the channels that give an ion of LaH2 are missing here, and they may need much less than those given."]}, "structures": [{"species": "LaH2(OH)", "spin": "singlet", "in_ωB97X-D3(BJ)": {"parts": [{"part": "La", "count": 1, "Hirshfeld_charge_e": 0.9}, {"part": "H", "count": 2, "distances_Å": {"La–H": 2.156}, "Hirshfeld_charge_e": -0.29}, {"part": "OH", "count": 1, "distances_Å": {"La–O": 2.144}, "Hirshfeld_charge_e": -0.32}], "angles_degrees": {"H–La–H": [114], "H–La–O": [112]}, "zero_point_energy_eV": 0.557, "harmonic_wavenumbers_cm⁻¹": "244 269 318 390 477 594 1331 1380 3979", "atoms_Å": "La 0.000 0.000 0.000; H -0.945 -1.856 -0.556; H 1.980 -0.234 0.820; O -0.030 1.419 -1.607; H 0.035 1.962 -2.390"}}, {"species": "LaH2(OH)⁺", "spin": "doublet", "⟨S²⟩_in_ωB97M-V": 0.75, "starts_relaxed": {"by the learned potential": 22, "by DFT": 9}, "in_ωB97X-D3(BJ)": {"parts": [{"part": "La", "count": 1, "Hirshfeld_charge_e": 1.14, "Hirshfeld_spin": 0.91}, {"part": "H", "count": 2, "distances_Å": {"La–H": 2.554}, "Hirshfeld_charge_e": 0.04, "Hirshfeld_spin": 0.04}, {"part": "OH", "count": 1, "distances_Å": {"La–O": 2.071}, "Hirshfeld_charge_e": -0.23, "Hirshfeld_spin": 0.0}], "angles_degrees": {"H–La–H": [17], "H–La–O": [96]}, "zero_point_energy_eV": 0.732, "harmonic_wavenumbers_cm⁻¹": "129 440 444 489 652 844 899 3923 3990", "atoms_Å": "La 0.000 0.000 0.000; H 2.481 0.595 -0.117; H 2.295 0.996 0.512; O -0.657 1.563 -1.190; H -0.943 2.292 -1.744"}}, {"species": "LaH2(OH)⁻", "spin": "doublet", "⟨S²⟩_in_ωB97M-V": 0.75, "starts_relaxed": {"by the learned potential": 22, "by DFT": 7}, "in_ωB97X-D3(BJ)": {"parts": [{"part": "La", "count": 1, "Hirshfeld_charge_e": 0.02, "Hirshfeld_spin": 0.97}, {"part": "H", "count": 2, "distances_Å": {"La–H": 2.227}, "Hirshfeld_charge_e": -0.32, "Hirshfeld_spin": 0.01}, {"part": "OH", "count": 1, "distances_Å": {"La–O": 2.189}, "Hirshfeld_charge_e": -0.37, "Hirshfeld_spin": 0.01}], "angles_degrees": {"H–La–H": [109], "H–La–O": [108]}, "zero_point_energy_eV": 0.519, "harmonic_wavenumbers_cm⁻¹": "231 236 318 320 419 516 1148 1192 3995", "atoms_Å": "La 0.000 0.000 0.000; H -0.267 -2.136 -0.571; H 1.806 0.186 1.289; O 0.363 1.143 -1.832; H 0.443 1.680 -2.616"}}], "run_times": ["ωB97X-D3(BJ) relaxations of a neutral species, with its vibrations, and its single points in four functionals and with spin–orbit coupling, and its ions at that structure, its Hartree–Fock orbitals and its dipole in small fields, in PySCF, 4 runs (1 to 5 atoms): 6 to 238 s each on 4 vCPUs (AMD EPYC).", "CCSD(T) in a quadruple-zeta basis, in PySCF, 13 runs (1 to 5 atoms): 4 to 211 s each on 4 vCPUs (AMD EPYC, Intel Xeon).", "search over the ions' shapes, conformers and spins, with the learned potential OrbMol-v2, 2 runs (4 to 5 atoms): 21 to 24 s each on 4 vCPUs (AMD EPYC).", "ωB97X-D3(BJ) relaxations of a cation, with its vibrations, and its single points in four functionals and with spin–orbit coupling, in PySCF, 4 runs (1 to 5 atoms): 4 to 279 s each on 4 vCPUs (AMD EPYC, Intel Xeon).", "ωB97X-D3(BJ) relaxations of an anion, with its vibrations, and its single points in four functionals and with spin–orbit coupling, in PySCF, 4 runs (1 to 5 atoms): 4 to 334 s each on 4 vCPUs (AMD EPYC, Intel Xeon).", "search over shapes, conformers and spins, with the learned potential OrbMol-v2 (4 atoms): 19 s on 4 vCPUs (AMD EPYC).", "ωB97X-D3(BJ) relaxations of a neutral species, with its vibrations, and its single points in four functionals and with spin–orbit coupling, in PySCF (3 atoms): 55 s on 4 vCPUs (AMD EPYC)."]}